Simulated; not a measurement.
{"formula": "LiPb2PdO6", "space_group": "P2_1/c", "property": "Bader charges", "method": {"name": "r²SCAN, with Bader's analysis of the density", "program": "our DFT code", "known_error": "In our tests on over 100 crystals, our DFT code's and VASP's mean charges of an element differed by 0.01 e in the median, and by about 0.3 e at most, in perchlorates, where our DFT code's match a calculation with all the electrons."}, "notes": ["A Bader charge is not an oxidation state: in a salt it's usually smaller, and in an alloy it also counts how the atoms share the space.", "Our own script averages the atoms' charges, and gives any maximum of the density on a bond between two like atoms of a non-metal or metalloid to those atoms.", "Electrons between the atoms, as in an electride, count as an atom's unless the density has a maximum there.", "The values leave out spin–orbit coupling."], "structure": {"cell": {"a": 5.353, "b": 5.536, "c": 9.498, "beta": 122.56}, "sites": [["Li", "2a", 0, 0, 0], ["Pb", "4e", 0.2124, 0.0575, 0.7414], ["Pd", "2d", 0.5, 0, 0.5], ["O", "4e", 0.1478, 0.1988, 0.4396], ["O", "4e", 0.2294, 0.7149, 0.4209], ["O", "4e", 0.4021, 0.0664, 0.2688]], "relaxed_in": "r²SCAN", "starting_structure": "a calculated one from the Alexandria database"}, "values": {"mean_charges_e": {"Li": 0.91, "Pb": 1.88, "Pd": 1.51, "O": -1.03}, "mean_basin_volumes_Å3": {"Li": 3.1, "Pb": 15.5, "Pd": 10.5, "O": 12.3}}, "ground_state": {"method": "r²SCAN", "program": "our DFT code", "energy_above_hull_meV_per_atom": 37, "magnetic_order": "none"}, "run_times": {"this_property": ["Our DFT code, r²SCAN single point with Bader charges (20 atoms, 360 k-points): 34 s on 16 vCPUs (Intel Xeon)."]}}